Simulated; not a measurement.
{"material": "amorphous Be₀.₈Ti₀.₂O₁.₂ on monolayer MoS₂", "family": "amorphous insulators on monolayer channels", "design": {"channel": "MoS2", "host": "Be", "guest": "Ti", "share": 0.2, "nitrogen": 0}, "what": "one cell of amorphous Be₀.₈Ti₀.₂O₁.₂", "formula": "Be48Ti12O72", "method": "Quenched from the melt with the learned potential PET-MAD, which also gave the vibrations, and relaxed with its cell in r²SCAN (our DFT code). The gap with vibrations is from one snapshot, so its difference from the gap at rest is noisy. A gap is at Γ. It passes over one filled level for every 20 anions, and up to as many empty ones that are spread over fewer than ten atoms. The optical permittivity is from r²SCAN in VASP.", "check_against_measurements": {"summary": "This method failed its check, against 20 barriers for holes by photoemission on MoS₂ and WS₂ of one or more layers. A change of insulator was 1.31 eV off (root mean square), where 0.5 was allowed and predicting no change gives 1.28. The values were 1.0 eV off, and the worst, one each of TiO₂ and ZnO, 2.5 eV. Three changes of channel on silica were 0.95 eV off, against 0.57. Six conduction edges by internal photoemission were from 0.4 eV too low to 1.4 eV too high. These figures are from before hydrogen was tethered to the anions in the melt. The channel's gap, which the barrier for electrons subtracts, is unchecked, as are the density, the permittivity and the bonds.", "properties": {}}, "caveats": ["By our own rule, a cell is partly crystallised if its cations' strongest Bragg peak is over half a perfect crystal's. Glassy ones have 0.15 to 0.4 of it, and some lie between.", "The hybrid's gaps of these glasses can miss those of real films by about 2 eV either way. Silica's is 9.9 eV against a measured 8.9 (Afanas'ev and Stesmans, 2000)."], "quench_ps": 15.3, "partly_crystallised": false, "density_g_cm3": 2.59, "optical_permittivity_zz": 3.186, "gap_ev": {"r2scan": 3.702, "hse06": 4.993, "dielectric_dependent_pbe0": 6.437, "dielectric_dependent_pbe0_with_vibrations": 6.436}, "cations": {"Be": {"anions_around": 3.5, "median_bond_angstrom": 1.586}, "Ti": {"anions_around": 4.75, "median_bond_angstrom": 1.852}}, "largest_force_left_ev_angstrom": 0.032, "structure_from_learned_potential": {"lattice_angstrom": [[11.176, 0.0, 0.0], [0.0, 11.176, 0.0], [0.0, 0.0, 11.176]], "sites_fractional": [["Be", 0.9822, 0.2221, 0.7119], ["Be", 0.2198, 0.548, 0.1072], ["O", 0.0388, 0.3317, 0.0271], ["O", 0.9023, 0.8659, 0.4129], ["O", 0.8286, 0.7692, 0.7232], ["O", 0.5667, 0.6779, 0.4477], ["Ti", 0.3849, 0.1604, 0.9386], ["Be", 0.7084, 0.5424, 0.6282], ["Be", 0.9413, 0.6898, 0.7246], ["O", 0.226, 0.7485, 0.9096], ["O", 0.5348, 0.969, 0.7677], ["Be", 0.9265, 0.5886, 0.4993], ["O", 0.7096, 0.9452, 0.5659], ["Be", 0.3452, 0.7192, 0.9837], ["O", 0.3192, 0.2902, 0.4272], ["O", 0.9017, 0.2301, 0.6023], ["Be", 0.2561, 0.4166, 0.4278], ["O", 0.2329, 0.9869, 0.1571], ["Be", 0.0283, 0.1554, 0.3019], ["O", 0.3898, 0.1169, 0.6028], ["O", 0.2757, 0.1896, 0.0521], ["O", 0.9548, 0.4512, 0.5126], ["O", 0.1628, 0.0544, 0.632], ["Be", 0.927, 0.9999, 0.3694], ["O", 0.457, 0.7636, 0.8897], ["O", 0.0552, 0.0788, 0.0251], ["O", 0.8242, 0.2782, 0.8707], ["Be", 0.007, 0.388, 0.4051], ["Be", 0.5472, 0.3596, 0.9646], ["O", 0.6958, 0.7891, 0.9066], ["Ti", 0.7136, 0.2995, 0.7545], ["Ti", 0.8524, 0.8592, 0.5813], ["Be", 0.7195, 0.7195, 0.7928], ["O", 0.4241, 0.2958, 0.2111], ["O", 0.1314, 0.4424, 0.3683], ["Be", 0.5796, 0.7471, 0.9591], ["Ti", 0.5803, 0.3551, 0.2186], ["Be", 0.9062, 0.3756, 0.6154], ["Be", 0.3285, 0.9306, 0.0774], ["Ti", 0.6804, 0.1203, 0.0637], ["O", 0.1316, 0.1985, 0.22], ["O", 0.4057, 0.3481, 0.968], ["Be", 0.0579, 0.0111, 0.7127], ["Be", 0.0166, 0.0061, 0.9105], ["O", 0.7794, 0.4189, 0.6639], ["Be", 0.7685, 0.8956, 0.9665], ["Be", 0.7036, 0.6652, 0.4249], ["Be", 0.4312, 0.9085, 0.8477], ["O", 0.9582, 0.041, 0.2425], ["Be", 0.6396, 0.0491, 0.8091], ["O", 0.5544, 0.864, 0.3157], ["Be", 0.2866, 0.0579, 0.6991], ["O", 0.5783, 0.0573, 0.1775], ["O", 0.3678, 0.0872, 0.3161], ["Be", 0.3553, 0.4734, 0.9147], ["O", 0.4349, 0.5355, 0.8181], ["O", 0.2231, 0.4048, 0.1171], ["O", 0.0006, 0.1246, 0.8109], ["O", 0.8511, 0.145, 0.0642], ["O", 0.5958, 0.4236, 0.3617], ["O", 0.7437, 0.8867, 0.1168], ["Be", 0.1328, 0.0319, 0.4997], ["O", 0.3496, 0.7753, 0.3746], ["Be", 0.9207, 0.1783, 0.4772], ["Be", 0.4849, 0.7954, 0.4316], ["Be", 0.3141, 0.6002, 0.5978], ["Be", 0.1154, 0.6643, 0.9244], ["Be", 0.8113, 0.2175, 0.3112], ["O", 0.8105, 0.1077, 0.4062], ["O", 0.2181, 0.4366, 0.8737], ["Ti", 0.1689, 0.4196, 0.7201], ["Be", 0.2129, 0.8567, 0.8269], ["O", 0.4554, 0.5817, 0.2489], ["O", 0.6564, 0.609, 0.7471], ["O", 0.6963, 0.0229, 0.9323], ["O", 0.2606, 0.3239, 0.6389], ["O", 0.3408, 0.5225, 0.4809], ["Ti", 0.9503, 0.219, 0.9516], ["Be", 0.131, 0.4372, 0.9866], ["O", 0.3574, 0.7988, 0.1067], ["O", 0.9375, 0.2743, 0.3493], ["O", 0.0887, 0.9178, 0.822], ["Ti", 0.5069, 0.5233, 0.4594], ["Be", 0.253, 0.008, 0.2896], ["Be", 0.0991, 0.5725, 0.3227], ["Ti", 0.5178, 0.0255, 0.3177], ["O", 0.7813, 0.6159, 0.5223], ["O", 0.5769, 0.4482, 0.0838], ["O", 0.452, 0.8884, 0.5412], ["Ti", 0.661, 0.7871, 0.1995], ["Be", 0.1258, 0.6871, 0.6019], ["O", 0.3177, 0.9091, 0.7491], ["O", 0.7087, 0.2495, 0.2209], ["Be", 0.4362, 0.6669, 0.785], ["O", 0.0276, 0.0946, 0.4382], ["Be", 0.3575, 0.2282, 0.3137], ["O", 0.9849, 0.6371, 0.3668], ["O", 0.3052, 0.1434, 0.8106], ["Be", 0.3353, 0.3203, 0.0927], ["Ti", 0.5219, 0.0204, 0.6082], ["O", 0.1112, 0.5699, 0.0203], ["O", 0.5759, 0.2162, 0.9925], ["O", 0.9083, 0.9152, 0.9419], ["Be", 0.1733, 0.1064, 0.1115], ["O", 0.5833, 0.0925, 0.4527], ["Be", 0.3286, 0.2385, 0.5568], ["O", 0.6491, 0.1502, 0.7127], ["Be", 0.3425, 0.8188, 0.6345], ["Be", 0.5574, 0.5032, 0.7582], ["O", 0.0189, 0.3563, 0.732], ["O", 0.2151, 0.785, 0.5662], ["Be", 0.4964, 0.5701, 0.1094], ["Ti", 0.342, 0.6932, 0.2347], ["O", 0.1963, 0.6218, 0.2325], ["O", 0.1874, 0.5715, 0.65], ["O", 0.9499, 0.9616, 0.6375], ["O", 0.0066, 0.696, 0.8431], ["O", 0.1993, 0.9562, 0.4038], ["O", 0.6023, 0.3848, 0.8325], ["O", 0.3574, 0.5821, 0.0382], ["O", 0.3967, 0.6927, 0.6584], ["Be", 0.1252, 0.3107, 0.142], ["Be", 0.9785, 0.8294, 0.8635], ["O", 0.582, 0.6919, 0.0877], ["Be", 0.8988, 0.7422, 0.3475], ["Be", 0.9468, 0.0521, 0.1117], ["O", 0.5641, 0.4804, 0.6012], ["O", 0.3964, 0.9883, 0.9679], ["Be", 0.7133, 0.0517, 0.48], ["O", 0.7635, 0.7103, 0.305], ["Be", 0.2467, 0.8381, 0.4455], ["O", 0.9895, 0.6845, 0.597]]}, "structure_after_r2scan": {"lattice_angstrom": [[11.289, -0.175, -0.097], [-0.175, 11.069, -0.05], [-0.097, -0.05, 11.082]], "sites_fractional": [["Be", 0.9764, 0.2193, 0.7082], ["Be", 0.2238, 0.547, 0.1105], ["O", 0.0427, 0.3307, 0.0296], ["O", 0.9029, 0.8569, 0.4094], ["O", 0.8475, 0.7798, 0.7432], ["O", 0.5683, 0.6821, 0.4545], ["Ti", 0.3849, 0.1628, 0.941], ["Be", 0.7121, 0.5428, 0.6293], ["Be", 0.9471, 0.6846, 0.7312], ["O", 0.2241, 0.7539, 0.9151], ["O", 0.5273, 0.9763, 0.7711], ["Be", 0.9261, 0.5866, 0.4981], ["O", 0.7177, 0.9334, 0.562], ["Be", 0.3446, 0.7236, 0.9864], ["O", 0.3175, 0.2895, 0.4238], ["O", 0.8998, 0.2248, 0.5941], ["Be", 0.2533, 0.4146, 0.426], ["O", 0.2295, 0.9842, 0.1548], ["Be", 0.0287, 0.144, 0.2931], ["O", 0.3861, 0.1227, 0.603], ["O", 0.2789, 0.1893, 0.0553], ["O", 0.9475, 0.4483, 0.5066], ["O", 0.1609, 0.056, 0.6299], ["Be", 0.9267, 0.9891, 0.3594], ["O", 0.4532, 0.769, 0.8905], ["O", 0.0571, 0.0802, 0.02], ["O", 0.8227, 0.2776, 0.8749], ["Be", 0.0034, 0.3845, 0.4011], ["Be", 0.5477, 0.3639, 0.9662], ["O", 0.6927, 0.7954, 0.9058], ["Ti", 0.712, 0.3028, 0.7594], ["Ti", 0.8555, 0.8517, 0.578], ["Be", 0.7289, 0.7245, 0.7967], ["O", 0.4308, 0.2969, 0.2128], ["O", 0.1284, 0.4405, 0.3691], ["Be", 0.5764, 0.7531, 0.9569], ["Ti", 0.585, 0.3608, 0.2198], ["Be", 0.9014, 0.371, 0.6097], ["Be", 0.3258, 0.9321, 0.0776], ["Ti", 0.6827, 0.1299, 0.0655], ["O", 0.1346, 0.1948, 0.2209], ["O", 0.4072, 0.3515, 0.9696], ["Be", 0.0564, 0.0099, 0.7082], ["Be", 0.0175, 0.0056, 0.9053], ["O", 0.7793, 0.4164, 0.6616], ["Be", 0.7655, 0.9013, 0.9724], ["Be", 0.7023, 0.6657, 0.4267], ["Be", 0.425, 0.9127, 0.849], ["O", 0.9626, 0.0247, 0.2316], ["Be", 0.6371, 0.0508, 0.8122], ["O", 0.558, 0.865, 0.3192], ["Be", 0.2824, 0.0584, 0.7], ["O", 0.584, 0.0563, 0.1762], ["O", 0.3738, 0.0854, 0.3127], ["Be", 0.3575, 0.4759, 0.9156], ["O", 0.4405, 0.5388, 0.82], ["O", 0.2295, 0.4039, 0.1218], ["O", 0.9946, 0.1233, 0.8081], ["O", 0.8547, 0.142, 0.0687], ["O", 0.6005, 0.4316, 0.3646], ["O", 0.7445, 0.8859, 0.1217], ["Be", 0.1296, 0.0302, 0.4961], ["O", 0.3532, 0.7804, 0.3783], ["Be", 0.921, 0.1709, 0.4687], ["Be", 0.488, 0.7998, 0.4383], ["Be", 0.3115, 0.6009, 0.5945], ["Be", 0.1136, 0.668, 0.9346], ["Be", 0.8117, 0.2124, 0.3053], ["O", 0.8093, 0.0963, 0.3947], ["O", 0.2199, 0.4359, 0.8732], ["Ti", 0.1646, 0.4184, 0.7189], ["Be", 0.2045, 0.8582, 0.8278], ["O", 0.459, 0.5863, 0.2511], ["O", 0.6684, 0.611, 0.7479], ["O", 0.6968, 0.0271, 0.9346], ["O", 0.251, 0.324, 0.6332], ["O", 0.3403, 0.5225, 0.479], ["Ti", 0.9502, 0.2157, 0.9546], ["Be", 0.1337, 0.4358, 0.9855], ["O", 0.3611, 0.8032, 0.1112], ["O", 0.9374, 0.2681, 0.3425], ["O", 0.0797, 0.9149, 0.8169], ["Ti", 0.5054, 0.5252, 0.4608], ["Be", 0.2535, 0.0087, 0.2878], ["Be", 0.0996, 0.5715, 0.3224], ["Ti", 0.5222, 0.0263, 0.3166], ["O", 0.7838, 0.6226, 0.5256], ["O", 0.5779, 0.4547, 0.0857], ["O", 0.4514, 0.8934, 0.5462], ["Ti", 0.6598, 0.7858, 0.2023], ["Be", 0.1253, 0.6848, 0.6006], ["O", 0.3105, 0.9112, 0.75], ["O", 0.7106, 0.2541, 0.2179], ["Be", 0.432, 0.6701, 0.7864], ["O", 0.0259, 0.0889, 0.4315], ["Be", 0.3611, 0.2272, 0.312], ["O", 0.9849, 0.6328, 0.3639], ["O", 0.303, 0.1467, 0.8115], ["Be", 0.3387, 0.3219, 0.0944], ["Ti", 0.5171, 0.0335, 0.6113], ["O", 0.1151, 0.5671, 0.0246], ["O", 0.5751, 0.2204, 0.9926], ["O", 0.908, 0.9189, 0.9555], ["Be", 0.1727, 0.1046, 0.1098], ["O", 0.5896, 0.0908, 0.4577], ["Be", 0.322, 0.2399, 0.5546], ["O", 0.6486, 0.1501, 0.7118], ["Be", 0.3405, 0.8215, 0.6355], ["Be", 0.5621, 0.5086, 0.7605], ["O", 0.0146, 0.3556, 0.7304], ["O", 0.2141, 0.7836, 0.5628], ["Be", 0.496, 0.5737, 0.1101], ["Ti", 0.3465, 0.6962, 0.238], ["O", 0.201, 0.6214, 0.2371], ["O", 0.1866, 0.5699, 0.6469], ["O", 0.9511, 0.9635, 0.6265], ["O", 0.0042, 0.6913, 0.855], ["O", 0.2009, 0.9581, 0.4029], ["O", 0.6036, 0.3895, 0.8351], ["O", 0.3576, 0.5848, 0.0391], ["O", 0.3935, 0.6953, 0.6591], ["Be", 0.1296, 0.3096, 0.1459], ["Be", 0.9547, 0.8245, 0.8589], ["O", 0.5793, 0.6955, 0.0843], ["Be", 0.8968, 0.7333, 0.3417], ["Be", 0.9447, 0.0286, 0.0966], ["O", 0.5643, 0.4826, 0.6031], ["O", 0.3934, 0.9911, 0.9698], ["Be", 0.7179, 0.0435, 0.4797], ["O", 0.7599, 0.7011, 0.3032], ["Be", 0.248, 0.8401, 0.4439], ["O", 0.9902, 0.6808, 0.6016]]}, "run_times": ["r²SCAN and HSE06 on the channel in our DFT code, 2 runs (3 to 12 atoms): 8 to 30 s each on 16 vCPUs (AMD EPYC, Intel Xeon).", "melt, quench and vibrations of the glass with PET-MAD, 6 runs (132 atoms): 2,782 to 10,249 s each on 4 vCPUs (AMD EPYC).", "r²SCAN relaxation of the glass in our DFT code, 6 runs (132 atoms): 163 to 365 s each on 16 vCPUs (AMD EPYC, Intel Xeon).", "levels of the glass in our DFT code, once with HSE06 and twice with dielectric-dependent PBE0, 6 runs (132 atoms): 193 to 381 s each on 16 vCPUs (AMD EPYC).", "melt and quench of the film with PET-MAD, 16 runs (166 atoms): 1,348 to 3,224 s each on 4 vCPUs (AMD EPYC, Intel Xeon).", "relaxation of the sheet on the film with PET-MAD and D3, 16 runs (202 atoms): 436 to 1,002 s each on 4 vCPUs (AMD EPYC, Intel Xeon).", "r²SCAN+rVV10 relaxation of the stack in our DFT code, 16 runs (202 atoms): 57 to 118 s each on 16 vCPUs (AMD EPYC, Intel Xeon)."]}